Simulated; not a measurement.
{"formula": "HfB12", "space_group": "Fm-3m", "property": "dilute substitutional solute", "of": {"solute": "Al"}, "method": {"name": "r²SCAN supercell, relaxed in a fixed cell and corrected for its strain", "program": "dft", "known_error": "In pure non-magnetic metals, plain r²SCAN missed 22 measured heats of solution by 0.13 eV on average and up to 0.5, 32 changes of volume by 0.6 Å³ and up to 3.8, with transition metals' the worst, and 18 bindings with a vacancy by 0.07 eV and up to 0.2, and all three heats at saturation were 0.3 to 0.7 eV too high; no compound was checked."}, "notes": ["One atom of Al took the place of one of Hf or B in a supercell of 104 atoms that repeats every 10.4 Å, and the atoms were relaxed in the fixed cell. Each of two unlike sites was calculated.", "The values leave out spin–orbit coupling."], "caution": "Some of these results are doubtful; see the notes after them.", "values": {"replaces": "Hf", "heat_of_solution_from_its_element_eV": 1.08, "chemical_potential_of_the_replaced_atom_for_that_heat_from_its_element_eV": -3.21, "heat_of_solution_at_saturation_eV": 1.48, "change_of_volume_Å3_per_solute_atom": -1.3, "strongest_binding_with_a_neighbouring_vacancy_eV": null}, "structure": {"cell": {"a": 7.373}, "sites": [["Hf", "4a", 0, 0, 0], ["B", "48i", 0.5, 0.1698, 0.1698]], "relaxed_in": "r²SCAN", "starting_structure": "a calculated one from the Materials Project"}, "ground_state": {"method": "r²SCAN", "program": "dft", "energy_above_hull_meV_per_atom": 52, "magnetic_order": "none"}, "notes_on_the_results": {"notes": ["With a lone vacancy of B, a check fails. It seems to shift the Fermi level of so small a supercell, which can make its energy far too high. So any figure below for the binding energy is only as calculated, and doesn't count as a value.", "Its heat of solution on Hf is 1.08 eV, counted from fcc Al (space group Fm-3m). By these energies the host lies above a mixture of other phases, and so can't grow in equilibrium. The conditions that those would set stand in for its growth, with a chemical potential, counted from the element at 0 K, of −3.21 eV for Hf. The heat would be 2.03 eV on B. At saturation the heat on Hf is 1.48 eV, with chemical potentials, counted from the elements at 0 K, of −0.40 eV for Al and −3.21 eV for Hf, in equilibrium with elemental B, solid HfB₂ from the Materials Project and solid Al₃B₂₈ (structure by analogy). That heat depends on how stable solid Al₃B₂₈ really is, for which only a predicted structure was used. The higher the heat at saturation, the less dissolves. The host lies 52 meV per atom above its competing phases of other formulas, and is taken as level with them for the chemical potentials, which is a convention: setting them by the host and some of those phases could move a heat by many times that much.", "With the Al on Hf, relaxing moves the nearest atoms: 24 B by between 0.35 Å inwards and 0.26 Å outwards. The Al ends 0.61 Å off the site, and as nearest neighbours has 12 B at 2.19 to 2.58 Å. By the cell's stress and the host's bulk modulus, each atom of Al would shrink the crystal by 1.3 Å³, or 17% of a mean atom's volume. Relaxed again without the solute, the supercell stays 0.13 eV above the undistorted crystal, so the solute is set against the undistorted one, with only 0.05 eV taken off for that. This state has no moments, and no run started with one on the solute.", "On B the Al would change the volume by +8.3 Å³, and has 6 B at 1.95 to 2.27 Å.", "With a vacancy of B at 2.74 Å, the Al moves over half way into the empty site, and the cell lies 0.48 eV under the two apart. That can part into other defects than those two, so it isn't counted as a binding, though it may be bound.", "With a vacancy of B at 2.74 Å, a check fails. One Hf lies 5.1 Å away, about as far as the supercell reaches, yet its bond to one B, which is 4.6 Å from the defect, goes from 2.85 to 3.36 Å. So the distortion may be that of the defect and its copies together, and a lone one's may differ. That bears only on the figures for a pair that doesn't count.", "No site between the atoms was calculated. Each cell was relaxed again after the Al, or a lone vacancy's neighbour, had been pushed 0.3 Å off its place, so that no symmetry could hold it. That lowered the cell's energy by 0.78 eV for the lone Al on Hf, 0.76 eV for the lone Al on B, 0.35 eV for the pair with a vacancy of B at 2.74 Å and 1.41 eV for the lone vacancy of B, and the results above are for those forms. A lower form may still have been missed. Zero-point motion and the entropy of vibrations are left out."]}, "run_times": {"this_property": ["Choice of a supercell: 3 s on 16 vCPUs (AMD EPYC).", "r²SCAN single point (13 atoms, 12×12×12 k-mesh): 10 s on 4 vCPUs (AMD EPYC).", "r²SCAN single point, 2 runs (13 atoms, 12×12×12 k-mesh): 10 to 11 s each on 4 vCPUs (AMD EPYC).", "r²SCAN single point, 15 runs (6×6×6 k-mesh): from 29 s to 5.5 min (both of those: 104 atoms) on 16 vCPUs, summing to 50 min.", "r²SCAN relaxation in a fixed cell, 16 runs (3×3×3 k-mesh): from 8 s (104 atoms, 3 steps) to 3.6 min (104 atoms, 19 steps) on 16 vCPUs (AMD EPYC), summing to 23 min.", "Together these used 20 vCPU-hours.", "Its runs, timed or not, include those on the perfect crystal, but not any shared ones behind its elements' energies and its competing phases."]}}